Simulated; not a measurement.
{"material": "amorphous La₀.₆Y₀.₄O₁.₅ on GaN", "family": "amorphous insulators on GaN and silicon carbide", "design": {"channel": "GaN", "host": "La", "guest": "Y", "share": 0.4, "nitrogen": 0}, "what": "one periodic stack of amorphous La₀.₆Y₀.₄O₁.₅ and GaN(0001), with two interfaces", "formula": "Ga120La24Y16H18N120O69", "method": "Quenched from the melt with the learned potential PET-MAD, and partly relaxed in r²SCAN with the channel's inner planes held. The barriers use this stack's line-up, HSE06 edges for the channel, and dielectric-dependent PBE0 edges for the vibrating glass. The channel is two mirrored halves, whose backs are capped with hydrogen and face each other across a gap.", "check_against_measurements": {"summary": "Barriers for holes were compared with 18 photoemission values from three groups, mostly of simple oxides on GaN. A change of insulator within one group's values was 0.63 eV off, against 1.03 eV for predicting no change, but among the metal oxides alone it was hardly better than predicting no change. Barriers for electrons failed the same check (1.6 eV off, no better than no change), and oxynitrides, the interface's own dipole and the other properties are unchecked.", "properties": {"barrier for holes": {"bar": "missed, with an error in a change of 0.63 eV, where 0.5 was allowed and predicting no change gives 1.03", "least_change_taken_as_resolved": "0.65 eV"}}, "failed": {"barrier for electrons": "an error in a change of 1.63 eV, against a bar of 0.50 and 1.60 for predicting no change"}}, "known_limit": "Against 12 measured cases on GaN and SiC, ten of this method's conduction edges were within about 0.8 eV, as often high as low. MgO's was about 3 eV too low, and that of an oxide of Al and Ti 1.5 eV too high. So a change in the barrier for electrons between insulators was no better than predicting none.", "caveats": ["By our own rule, a cell is partly crystallised if its cations' strongest Bragg peak is over half a perfect crystal's. Glassy ones have 0.15 to 0.4 of it, and some lie between.", "The hybrid's gaps of these glasses can miss those of real films by about 2 eV either way. Silica's is 9.9 eV against a measured 8.9 (Afanas'ev and Stesmans, 2000), and MgO's barriers on GaN are 2.3 eV for holes and 0.1 for electrons, against a measured 1.2 and 2.8 (Supardan and colleagues, 2019)."], "against_photoemission": "This very pair wasn't compared. In the check's La₂O₃ on GaN, the barrier for holes is 0.97 eV below one group's measured value. This design may miss by another amount.", "quench_ps": 13.8, "partly_crystallised": false, "strongest_bragg_peak_of_the_cations": 0.458, "barriers_ev": {"electrons": 1.878, "holes": 0.265}, "r2scan_gap_at_one_k_point_ev": 2.079, "largest_force_left_ev_angstrom": 0.138, "structure_from_learned_potential": {"lattice_angstrom": [[9.567, 5.524, 0.0], [-9.567, 5.524, 0.0], [0.0, 0.0, 48.088]], "sites_fractional": [["Ga", 0.0057, 0.4953, 0.5837], ["Ga", 0.1654, 0.831, 0.5854], ["Ga", 0.0103, 0.0009, 0.5809], ["Ga", 0.169, 0.3261, 0.5848], ["Ga", 0.3316, 0.6651, 0.5861], ["Ga", 0.3469, 0.1747, 0.5855], ["Ga", 0.4982, 0.498, 0.5748], ["Ga", 0.6662, 0.8368, 0.5735], ["Ga", 0.5022, 0.0033, 0.5868], ["Ga", 0.6785, 0.3381, 0.5856], ["Ga", 0.8326, 0.6692, 0.5834], ["Ga", 0.8354, 0.1584, 0.5838], ["N", 0.1693, 0.6662, 0.5705], ["N", 0.335, 0.0009, 0.5721], ["N", 0.1782, 0.1684, 0.5695], ["N", 0.3319, 0.4997, 0.5702], ["N", 0.4974, 0.8341, 0.5708], ["N", 0.512, 0.3379, 0.5697], ["N", 0.6654, 0.6673, 0.5687], ["N", 0.8391, 0.9966, 0.5677], ["N", 0.6697, 0.1675, 0.5715], ["N", 0.8395, 0.5039, 0.5708], ["N", 0.0008, 0.8293, 0.5694], ["N", 0.002, 0.3261, 0.5706], ["Ga", 0.1662, 0.667, 0.5301], ["Ga", 0.3328, 0.9998, 0.5308], ["Ga", 0.1692, 0.1678, 0.5294], ["Ga", 0.3301, 0.5, 0.5289], ["Ga", 0.4958, 0.8336, 0.529], ["Ga", 0.5012, 0.3305, 0.5286], ["Ga", 0.6686, 0.6664, 0.5271], ["Ga", 0.8367, 0.0026, 0.5275], ["Ga", 0.6666, 0.1665, 0.5305], ["Ga", 0.8342, 0.4999, 0.53], ["Ga", 0.001, 0.8326, 0.5293], ["Ga", 0.0003, 0.3325, 0.5299], ["N", 0.0, 0.5, 0.5161], ["N", 0.1667, 0.8333, 0.5161], ["N", 0.0, 0.0, 0.5161], ["N", 0.1667, 0.3333, 0.5161], ["N", 0.3333, 0.6667, 0.5161], ["N", 0.3333, 0.1667, 0.5161], ["N", 0.5, 0.5, 0.5161], ["N", 0.6667, 0.8333, 0.5161], ["N", 0.5, 0.0, 0.5161], ["N", 0.6667, 0.3333, 0.5161], ["N", 0.8333, 0.6667, 0.5161], ["N", 0.8333, 0.1667, 0.5161], ["Ga", 0.0, 0.5, 0.4754], ["Ga", 0.1667, 0.8333, 0.4754], ["Ga", 0.0, 0.0, 0.4754], ["Ga", 0.1667, 0.3333, 0.4754], ["Ga", 0.3333, 0.6667, 0.4754], ["Ga", 0.3333, 0.1667, 0.4754], ["Ga", 0.5, 0.5, 0.4754], ["Ga", 0.6667, 0.8333, 0.4754], ["Ga", 0.5, 0.0, 0.4754], ["Ga", 0.6667, 0.3333, 0.4754], ["Ga", 0.8333, 0.6667, 0.4754], ["Ga", 0.8333, 0.1667, 0.4754], ["N", 0.1667, 0.6667, 0.4621], ["N", 0.3333, 1.0, 0.4621], ["N", 0.1667, 0.1667, 0.4621], ["N", 0.3333, 0.5, 0.4621], ["N", 0.5, 0.8333, 0.4621], ["N", 0.5, 0.3333, 0.4621], ["N", 0.6667, 0.6667, 0.4621], ["N", 0.8333, 1.0, 0.4621], ["N", 0.6667, 0.1667, 0.4621], ["N", 0.8333, 0.5, 0.4621], ["N", 0.0, 0.8333, 0.4621], ["N", 1.0, 0.3333, 0.4621], ["Ga", 0.1667, 0.6667, 0.4214], ["Ga", 0.3333, 1.0, 0.4214], ["Ga", 0.1667, 0.1667, 0.4214], ["Ga", 0.3333, 0.5, 0.4214], ["Ga", 0.5, 0.8333, 0.4214], ["Ga", 0.5, 0.3333, 0.4214], ["Ga", 0.6667, 0.6667, 0.4214], ["Ga", 0.8333, 1.0, 0.4214], ["Ga", 0.6667, 0.1667, 0.4214], ["Ga", 0.8333, 0.5, 0.4214], ["Ga", 0.0, 0.8333, 0.4214], ["Ga", 1.0, 0.3333, 0.4214], ["N", 0.0, 0.5, 0.4081], ["N", 0.1667, 0.8333, 0.4081], ["N", 0.0, 0.0, 0.4081], ["N", 0.1667, 0.3333, 0.4081], ["N", 0.3333, 0.6667, 0.4081], ["N", 0.3333, 0.1667, 0.4081], ["N", 0.5, 0.5, 0.4081], ["N", 0.6667, 0.8333, 0.4081], ["N", 0.5, 0.0, 0.4081], ["N", 0.6667, 0.3333, 0.4081], ["N", 0.8333, 0.6667, 0.4081], ["N", 0.8333, 0.1667, 0.4081], ["Ga", 0.0, 0.5, 0.3674], ["Ga", 0.1667, 0.8333, 0.3674], ["Ga", 0.0, 0.0, 0.3674], ["Ga", 0.1667, 0.3333, 0.3674], ["Ga", 0.3333, 0.6667, 0.3674], ["Ga", 0.3333, 0.1667, 0.3674], ["Ga", 0.5, 0.5, 0.3674], ["Ga", 0.6667, 0.8333, 0.3674], ["Ga", 0.5, 0.0, 0.3674], ["Ga", 0.6667, 0.3333, 0.3674], ["Ga", 0.8333, 0.6667, 0.3674], ["Ga", 0.8333, 0.1667, 0.3674], ["N", 0.1667, 0.6667, 0.3541], ["N", 0.3333, 1.0, 0.3541], ["N", 0.1667, 0.1667, 0.3541], ["N", 0.3333, 0.5, 0.3541], ["N", 0.5, 0.8333, 0.3541], ["N", 0.5, 0.3333, 0.3541], ["N", 0.6667, 0.6667, 0.3541], ["N", 0.8333, 1.0, 0.3541], ["N", 0.6667, 0.1667, 0.3541], ["N", 0.8333, 0.5, 0.3541], ["N", 0.0, 0.8333, 0.3541], ["N", 1.0, 0.3333, 0.3541], ["H", 0.3333, 1.0, 0.3329], ["H", 0.1667, 0.1667, 0.3329], ["H", 0.3333, 0.5, 0.3329], ["H", 0.5, 0.8333, 0.3329], ["H", 0.6667, 0.6667, 0.3329], ["H", 0.6667, 0.1667, 0.3329], ["H", 0.8333, 0.5, 0.3329], ["H", 0.0, 0.8333, 0.3329], ["H", 1.0, 0.3333, 0.3329], ["Ga", 0.0165, 0.5006, 0.0039], ["Ga", 0.1744, 0.8364, 0.0021], ["Ga", 0.9971, 0.9959, 0.0003], ["Ga", 0.1672, 0.35, 0.0035], ["Ga", 0.3167, 0.6519, 0.002], ["Ga", 0.3284, 0.1713, 0.9984], ["Ga", 0.5097, 0.4996, 0.0071], ["Ga", 0.6628, 0.8278, 0.9971], ["Ga", 0.4968, 0.9982, 0.9981], ["Ga", 0.672, 0.3277, 0.9957], ["Ga", 0.8462, 0.6618, 0.9962], ["Ga", 0.8376, 0.168, 0.0009], ["N", 0.1677, 0.6706, 0.0171], ["N", 0.3376, 0.0098, 0.0132], ["N", 0.1635, 0.1744, 0.0125], ["N", 0.3445, 0.5016, 0.0151], ["N", 0.4912, 0.8247, 0.0111], ["N", 0.5057, 0.3306, 0.0122], ["N", 0.6777, 0.6677, 0.0112], ["N", 0.8281, 0.9942, 0.0127], ["N", 0.6661, 0.1622, 0.0124], ["N", 0.8386, 0.493, 0.0116], ["N", 0.0024, 0.8314, 0.0132], ["N", 0.9964, 0.3287, 0.0169], ["Ga", 0.1667, 0.6676, 0.0563], ["Ga", 0.3347, 0.0016, 0.0537], ["Ga", 0.1662, 0.1668, 0.0537], ["Ga", 0.334, 0.5005, 0.056], ["Ga", 0.4994, 0.8332, 0.053], ["Ga", 0.5009, 0.3302, 0.054], ["Ga", 0.6711, 0.67, 0.0538], ["Ga", 0.8327, 0.9995, 0.0535], ["Ga", 0.6665, 0.1664, 0.0531], ["Ga", 0.833, 0.4987, 0.053], ["Ga", 0.0, 0.8325, 0.0537], ["Ga", 0.9985, 0.332, 0.0563], ["N", 0.0, 0.5, 0.0673], ["N", 0.1667, 0.8333, 0.0673], ["N", 0.0, 0.0, 0.0673], ["N", 0.1667, 0.3333, 0.0673], ["N", 0.3333, 0.6667, 0.0673], ["N", 0.3333, 0.1667, 0.0673], ["N", 0.5, 0.5, 0.0673], ["N", 0.6667, 0.8333, 0.0673], ["N", 0.5, 0.0, 0.0673], ["N", 0.6667, 0.3333, 0.0673], ["N", 0.8333, 0.6667, 0.0673], ["N", 0.8333, 0.1667, 0.0673], ["Ga", 0.0, 0.5, 0.108], ["Ga", 0.1667, 0.8333, 0.108], ["Ga", 0.0, 0.0, 0.108], ["Ga", 0.1667, 0.3333, 0.108], ["Ga", 0.3333, 0.6667, 0.108], ["Ga", 0.3333, 0.1667, 0.108], ["Ga", 0.5, 0.5, 0.108], ["Ga", 0.6667, 0.8333, 0.108], ["Ga", 0.5, 0.0, 0.108], ["Ga", 0.6667, 0.3333, 0.108], ["Ga", 0.8333, 0.6667, 0.108], ["Ga", 0.8333, 0.1667, 0.108], ["N", 0.1667, 0.6667, 0.1213], ["N", 0.3333, 1.0, 0.1213], ["N", 0.1667, 0.1667, 0.1213], ["N", 0.3333, 0.5, 0.1213], ["N", 0.5, 0.8333, 0.1213], ["N", 0.5, 0.3333, 0.1213], ["N", 0.6667, 0.6667, 0.1213], ["N", 0.8333, 1.0, 0.1213], ["N", 0.6667, 0.1667, 0.1213], ["N", 0.8333, 0.5, 0.1213], ["N", 0.0, 0.8333, 0.1213], ["N", 1.0, 0.3333, 0.1213], ["Ga", 0.1667, 0.6667, 0.162], ["Ga", 0.3333, 1.0, 0.162], ["Ga", 0.1667, 0.1667, 0.162], ["Ga", 0.3333, 0.5, 0.162], ["Ga", 0.5, 0.8333, 0.162], ["Ga", 0.5, 0.3333, 0.162], ["Ga", 0.6667, 0.6667, 0.162], ["Ga", 0.8333, 1.0, 0.162], ["Ga", 0.6667, 0.1667, 0.162], ["Ga", 0.8333, 0.5, 0.162], ["Ga", 0.0, 0.8333, 0.162], ["Ga", 1.0, 0.3333, 0.162], ["N", 0.0, 0.5, 0.1753], ["N", 0.1667, 0.8333, 0.1753], ["N", 0.0, 0.0, 0.1753], ["N", 0.1667, 0.3333, 0.1753], ["N", 0.3333, 0.6667, 0.1753], ["N", 0.3333, 0.1667, 0.1753], ["N", 0.5, 0.5, 0.1753], ["N", 0.6667, 0.8333, 0.1753], ["N", 0.5, 0.0, 0.1753], ["N", 0.6667, 0.3333, 0.1753], ["N", 0.8333, 0.6667, 0.1753], ["N", 0.8333, 0.1667, 0.1753], ["Ga", 0.0, 0.5, 0.216], ["Ga", 0.1667, 0.8333, 0.216], ["Ga", 0.0, 0.0, 0.216], ["Ga", 0.1667, 0.3333, 0.216], ["Ga", 0.3333, 0.6667, 0.216], ["Ga", 0.3333, 0.1667, 0.216], ["Ga", 0.5, 0.5, 0.216], ["Ga", 0.6667, 0.8333, 0.216], ["Ga", 0.5, 0.0, 0.216], ["Ga", 0.6667, 0.3333, 0.216], ["Ga", 0.8333, 0.6667, 0.216], ["Ga", 0.8333, 0.1667, 0.216], ["N", 0.1667, 0.6667, 0.2293], ["N", 0.3333, 1.0, 0.2293], ["N", 0.1667, 0.1667, 0.2293], ["N", 0.3333, 0.5, 0.2293], ["N", 0.5, 0.8333, 0.2293], ["N", 0.5, 0.3333, 0.2293], ["N", 0.6667, 0.6667, 0.2293], ["N", 0.8333, 1.0, 0.2293], ["N", 0.6667, 0.1667, 0.2293], ["N", 0.8333, 0.5, 0.2293], ["N", 0.0, 0.8333, 0.2293], ["N", 1.0, 0.3333, 0.2293], ["H", 0.3333, 1.0, 0.2506], ["H", 0.1667, 0.1667, 0.2506], ["H", 0.3333, 0.5, 0.2506], ["H", 0.5, 0.8333, 0.2506], ["H", 0.6667, 0.6667, 0.2506], ["H", 0.6667, 0.1667, 0.2506], ["H", 0.8333, 0.5, 0.2506], ["H", 0.0, 0.8333, 0.2506], ["H", 1.0, 0.3333, 0.2506], ["Y", 0.0414, 0.8314, 0.6977], ["O", 0.5622, 0.9123, 0.9057], ["O", 0.9846, 0.3895, 0.7282], ["La", 0.7108, 0.1621, 0.6518], ["O", 0.7184, 0.1832, 0.8649], ["O", 0.0148, 0.9993, 0.6183], ["O", 0.2839, 0.1518, 0.7985], ["O", 0.8818, 0.6432, 0.9596], ["O", 0.8053, 0.0866, 0.6189], ["O", 0.1716, 0.2062, 0.8953], ["Y", 0.447, 0.8642, 0.7673], ["La", 0.1786, 0.6171, 0.7221], ["O", 0.7505, 0.7515, 0.8078], ["O", 0.6642, 0.2222, 0.7402], ["Y", 0.2277, 0.9311, 0.8078], ["O", 0.471, 0.2415, 0.8942], ["La", 0.2525, 0.6045, 0.8201], ["La", 0.1951, 0.1171, 0.6489], ["O", 0.3417, 0.637, 0.6853], ["O", 0.9728, 0.9627, 0.6733], ["O", 0.1899, 0.3151, 0.622], ["O", 0.4986, 0.9954, 0.6247], ["La", 0.9281, 0.1363, 0.8736], ["O", 0.6782, 0.6022, 0.867], ["Y", 0.4564, 0.1039, 0.7159], ["La", 0.7984, 0.4397, 0.7171], ["O", 0.6462, 0.8252, 0.9593], ["O", 0.0242, 0.8347, 0.8858], ["O", 0.1102, 0.6536, 0.9195], ["La", 0.5106, 0.9609, 0.8615], ["O", 0.4416, 0.8977, 0.7206], ["O", 0.3173, 0.1956, 0.9609], ["La", 0.8635, 0.2168, 0.7646], ["O", 0.0651, 0.378, 0.8485], ["O", 0.0114, 0.6839, 0.7322], ["Y", 0.2404, 0.062, 0.8788], ["O", 0.3732, 0.0145, 0.7676], ["O", 0.6986, 0.9253, 0.7644], ["La", 0.1497, 0.2398, 0.8134], ["O", 0.869, 0.0225, 0.9147], ["La", 0.0566, 0.8373, 0.9367], ["O", 0.7935, 0.565, 0.6755], ["Y", 0.0616, 0.6587, 0.8753], ["O", 0.486, 0.4545, 0.7829], ["Y", 0.7128, 0.9348, 0.811], ["Y", 0.6595, 0.3842, 0.8726], ["La", 0.0879, 0.2004, 0.94], ["O", 0.097, 0.2157, 0.763], ["O", 0.7487, 0.9022, 0.8581], ["Y", 0.4599, 0.1619, 0.9364], ["O", 0.0995, 0.6733, 0.6762], ["O", 0.6722, 0.9371, 0.6739], ["La", 0.9674, 0.6263, 0.7831], ["O", 0.1666, 0.4985, 0.9772], ["O", 0.4286, 0.6197, 0.9109], ["La", 0.5825, 0.4157, 0.6526], ["O", 0.9281, 0.2672, 0.6728], ["O", 0.9914, 0.952, 0.7289], ["O", 0.5886, 0.261, 0.6823], ["O", 0.2568, 0.9857, 0.6876], ["O", 0.2989, 0.964, 0.9138], ["La", 0.8005, 0.7791, 0.7557], ["La", 0.4188, 0.4638, 0.7409], ["La", 0.5448, 0.2606, 0.7812], ["O", 0.1967, 0.2779, 0.6829], ["Y", 0.578, 0.5443, 0.8229], ["O", 0.3584, 0.4727, 0.8368], ["O", 0.3722, 0.6482, 0.7483], ["O", 0.3872, 0.2355, 0.7374], ["O", 0.0061, 0.989, 0.9627], ["O", 0.6682, 0.3145, 0.9573], ["La", 0.8067, 0.8917, 0.6408], ["O", 0.7039, 0.3587, 0.6241], ["La", 0.9195, 0.4421, 0.935], ["O", 0.2696, 0.6838, 0.8644], ["La", 0.6543, 0.7508, 0.9012], ["O", 0.2128, 0.818, 0.9663], ["O", 0.0262, 0.7139, 0.8318], ["La", 0.1596, 0.4468, 0.6532], ["O", 0.8805, 0.2048, 0.9633], ["Y", 0.9067, 0.8214, 0.8454], ["O", 0.3962, 0.2252, 0.6224], ["O", 0.0388, 0.8803, 0.783], ["La", 0.346, 0.7805, 0.9319], ["La", 0.9936, 0.159, 0.7037], ["O", 0.0067, 0.4787, 0.6216], ["O", 0.7535, 0.5107, 0.7594], ["La", 0.2527, 0.4553, 0.8838], ["Y", 0.9478, 0.6151, 0.6412], ["O", 0.1435, 0.8108, 0.6236], ["O", 0.6814, 0.1564, 0.7983], ["O", 0.9784, 0.4267, 0.7932], ["O", 0.5092, 0.0071, 0.9594], ["Y", 0.5384, 0.7835, 0.705], ["O", 0.8636, 0.4779, 0.8904], ["O", 0.6683, 0.3953, 0.8266], ["O", 0.7957, 0.6709, 0.6209], ["O", 0.0399, 0.3466, 0.9125], ["Y", 0.7082, 0.0232, 0.9412], ["Y", 0.8388, 0.3033, 0.8282], ["O", 0.3405, 0.0004, 0.8472], ["O", 0.0733, 0.0425, 0.845], ["O", 0.6237, 0.6573, 0.7228], ["O", 0.2241, 0.7397, 0.7864], ["Y", 0.1794, 0.0731, 0.7564], ["La", 0.3257, 0.8255, 0.6529], ["O", 0.9027, 0.1407, 0.8156], ["O", 0.3247, 0.657, 0.6237], ["O", 0.485, 0.8323, 0.8156]]}, "structure_after_r2scan": {"lattice_angstrom": [[9.567, 5.524, 0.0], [-9.567, 5.524, 0.0], [0.0, 0.0, 48.088]], "sites_fractional": [["Ga", 0.003, 0.4976, 0.5841], ["Ga", 0.1625, 0.8311, 0.5853], ["Ga", 0.0064, 0.0012, 0.5817], ["Ga", 0.1662, 0.328, 0.5852], ["Ga", 0.3299, 0.6669, 0.5867], ["Ga", 0.3425, 0.174, 0.5855], ["Ga", 0.4964, 0.4986, 0.5755], ["Ga", 0.6658, 0.8396, 0.5746], ["Ga", 0.4987, 0.0037, 0.587], ["Ga", 0.6763, 0.3389, 0.5851], ["Ga", 0.8297, 0.6709, 0.5831], ["Ga", 0.8309, 0.1576, 0.5841], ["N", 0.1678, 0.667, 0.5705], ["N", 0.3318, 0.0011, 0.5717], ["N", 0.1745, 0.1692, 0.5698], ["N", 0.3302, 0.5008, 0.5705], ["N", 0.4962, 0.8353, 0.5709], ["N", 0.509, 0.3379, 0.5697], ["N", 0.6626, 0.6686, 0.5684], ["N", 0.838, 0.9987, 0.5676], ["N", 0.6666, 0.1677, 0.5712], ["N", 0.8377, 0.5057, 0.5705], ["N", 0.9988, 0.831, 0.5694], ["N", 0.9983, 0.3271, 0.571], ["Ga", 0.1662, 0.6671, 0.5304], ["Ga", 0.3324, 0.9998, 0.531], ["Ga", 0.1687, 0.1677, 0.5298], ["Ga", 0.3299, 0.5002, 0.5294], ["Ga", 0.4958, 0.8338, 0.5295], ["Ga", 0.5011, 0.3309, 0.5289], ["Ga", 0.6681, 0.6668, 0.5275], ["Ga", 0.8365, 0.0025, 0.5278], ["Ga", 0.6662, 0.1665, 0.5306], ["Ga", 0.8343, 0.5003, 0.5301], ["Ga", 0.0009, 0.833, 0.5295], ["Ga", 0.9996, 0.3324, 0.5304], ["N", 0.0, 0.5, 0.5161], ["N", 0.1667, 0.8333, 0.5161], ["N", 0.0, 0.0, 0.5161], ["N", 0.1667, 0.3333, 0.5161], ["N", 0.3333, 0.6667, 0.5161], ["N", 0.3333, 0.1667, 0.5161], ["N", 0.5, 0.5, 0.5161], ["N", 0.6667, 0.8333, 0.5161], ["N", 0.5, 0.0, 0.5161], ["N", 0.6667, 0.3333, 0.5161], ["N", 0.8333, 0.6667, 0.5161], ["N", 0.8333, 0.1667, 0.5161], ["Ga", 0.0, 0.5, 0.4754], ["Ga", 0.1667, 0.8333, 0.4754], ["Ga", 0.0, 0.0, 0.4754], ["Ga", 0.1667, 0.3333, 0.4754], ["Ga", 0.3333, 0.6667, 0.4754], ["Ga", 0.3333, 0.1667, 0.4754], ["Ga", 0.5, 0.5, 0.4754], ["Ga", 0.6667, 0.8333, 0.4754], ["Ga", 0.5, 0.0, 0.4754], ["Ga", 0.6667, 0.3333, 0.4754], ["Ga", 0.8333, 0.6667, 0.4754], ["Ga", 0.8333, 0.1667, 0.4754], ["N", 0.1667, 0.6667, 0.4621], ["N", 0.3333, 1.0, 0.4621], ["N", 0.1667, 0.1667, 0.4621], ["N", 0.3333, 0.5, 0.4621], ["N", 0.5, 0.8333, 0.4621], ["N", 0.5, 0.3333, 0.4621], ["N", 0.6667, 0.6667, 0.4621], ["N", 0.8333, 1.0, 0.4621], ["N", 0.6667, 0.1667, 0.4621], ["N", 0.8333, 0.5, 0.4621], ["N", 0.0, 0.8333, 0.4621], ["N", 1.0, 0.3333, 0.4621], ["Ga", 0.1667, 0.6667, 0.4214], ["Ga", 0.3333, 1.0, 0.4214], ["Ga", 0.1667, 0.1667, 0.4214], ["Ga", 0.3333, 0.5, 0.4214], ["Ga", 0.5, 0.8333, 0.4214], ["Ga", 0.5, 0.3333, 0.4214], ["Ga", 0.6667, 0.6667, 0.4214], ["Ga", 0.8333, 1.0, 0.4214], ["Ga", 0.6667, 0.1667, 0.4214], ["Ga", 0.8333, 0.5, 0.4214], ["Ga", 0.0, 0.8333, 0.4214], ["Ga", 1.0, 0.3333, 0.4214], ["N", 0.0, 0.5, 0.4081], ["N", 0.1667, 0.8333, 0.4081], ["N", 0.0, 0.0, 0.4081], ["N", 0.1667, 0.3333, 0.4081], ["N", 0.3333, 0.6667, 0.4081], ["N", 0.3333, 0.1667, 0.4081], ["N", 0.5, 0.5, 0.4081], ["N", 0.6667, 0.8333, 0.4081], ["N", 0.5, 0.0, 0.4081], ["N", 0.6667, 0.3333, 0.4081], ["N", 0.8333, 0.6667, 0.4081], ["N", 0.8333, 0.1667, 0.4081], ["Ga", 0.0, 0.5, 0.3674], ["Ga", 0.1667, 0.8333, 0.3674], ["Ga", 0.0, 0.0, 0.3674], ["Ga", 0.1667, 0.3333, 0.3674], ["Ga", 0.3333, 0.6667, 0.3674], ["Ga", 0.3333, 0.1667, 0.3674], ["Ga", 0.5, 0.5, 0.3674], ["Ga", 0.6667, 0.8333, 0.3674], ["Ga", 0.5, 0.0, 0.3674], ["Ga", 0.6667, 0.3333, 0.3674], ["Ga", 0.8333, 0.6667, 0.3674], ["Ga", 0.8333, 0.1667, 0.3674], ["N", 0.1667, 0.6667, 0.3541], ["N", 0.3333, 1.0, 0.3541], ["N", 0.1667, 0.1667, 0.3541], ["N", 0.3333, 0.5, 0.3541], ["N", 0.5, 0.8333, 0.3541], ["N", 0.5, 0.3333, 0.3541], ["N", 0.6667, 0.6667, 0.3541], ["N", 0.8333, 1.0, 0.3541], ["N", 0.6667, 0.1667, 0.3541], ["N", 0.8333, 0.5, 0.3541], ["N", 0.0, 0.8333, 0.3541], ["N", 1.0, 0.3333, 0.3541], ["H", 0.3333, 1.0, 0.3329], ["H", 0.1667, 0.1667, 0.3329], ["H", 0.3333, 0.5, 0.3329], ["H", 0.5, 0.8333, 0.3329], ["H", 0.6667, 0.6667, 0.3329], ["H", 0.6667, 0.1667, 0.3329], ["H", 0.8333, 0.5, 0.3329], ["H", 0.0, 0.8333, 0.3329], ["H", 1.0, 0.3333, 0.3329], ["Ga", 0.0163, 0.5001, 0.0028], ["Ga", 0.1687, 0.836, 0.0011], ["Ga", 0.9958, 0.9982, 0.9998], ["Ga", 0.1664, 0.3494, 0.0034], ["Ga", 0.3156, 0.6517, 0.0014], ["Ga", 0.3254, 0.1736, 0.9985], ["Ga", 0.5069, 0.4994, 0.0063], ["Ga", 0.6612, 0.8301, 0.9967], ["Ga", 0.4918, 0.9985, 0.9983], ["Ga", 0.668, 0.327, 0.9957], ["Ga", 0.8417, 0.6622, 0.9964], ["Ga", 0.8355, 0.1692, 0.0012], ["N", 0.1666, 0.6714, 0.0164], ["N", 0.3324, 0.0094, 0.0131], ["N", 0.1612, 0.1743, 0.0131], ["N", 0.3428, 0.5021, 0.0152], ["N", 0.4894, 0.8257, 0.0112], ["N", 0.5041, 0.3316, 0.0127], ["N", 0.674, 0.6685, 0.0113], ["N", 0.8267, 0.9955, 0.0128], ["N", 0.663, 0.1621, 0.0126], ["N", 0.8377, 0.493, 0.0112], ["N", 0.9985, 0.8322, 0.0132], ["N", 0.996, 0.3294, 0.0169], ["Ga", 0.1665, 0.6678, 0.0556], ["Ga", 0.3338, 0.0014, 0.0534], ["Ga", 0.1657, 0.1668, 0.0537], ["Ga", 0.334, 0.5006, 0.0557], ["Ga", 0.4989, 0.8331, 0.0526], ["Ga", 0.5008, 0.3307, 0.0538], ["Ga", 0.6706, 0.6699, 0.0534], ["Ga", 0.8325, 0.9995, 0.0532], ["Ga", 0.6658, 0.1663, 0.053], ["Ga", 0.8332, 0.4985, 0.0526], ["Ga", 0.9996, 0.8328, 0.0534], ["Ga", 0.9985, 0.3323, 0.056], ["N", 0.0, 0.5, 0.0673], ["N", 0.1667, 0.8333, 0.0673], ["N", 0.0, 0.0, 0.0673], ["N", 0.1667, 0.3333, 0.0673], ["N", 0.3333, 0.6667, 0.0673], ["N", 0.3333, 0.1667, 0.0673], ["N", 0.5, 0.5, 0.0673], ["N", 0.6667, 0.8333, 0.0673], ["N", 0.5, 0.0, 0.0673], ["N", 0.6667, 0.3333, 0.0673], ["N", 0.8333, 0.6667, 0.0673], ["N", 0.8333, 0.1667, 0.0673], ["Ga", 0.0, 0.5, 0.108], ["Ga", 0.1667, 0.8333, 0.108], ["Ga", 0.0, 0.0, 0.108], ["Ga", 0.1667, 0.3333, 0.108], ["Ga", 0.3333, 0.6667, 0.108], ["Ga", 0.3333, 0.1667, 0.108], ["Ga", 0.5, 0.5, 0.108], ["Ga", 0.6667, 0.8333, 0.108], ["Ga", 0.5, 0.0, 0.108], ["Ga", 0.6667, 0.3333, 0.108], ["Ga", 0.8333, 0.6667, 0.108], ["Ga", 0.8333, 0.1667, 0.108], ["N", 0.1667, 0.6667, 0.1213], ["N", 0.3333, 1.0, 0.1213], ["N", 0.1667, 0.1667, 0.1213], ["N", 0.3333, 0.5, 0.1213], ["N", 0.5, 0.8333, 0.1213], ["N", 0.5, 0.3333, 0.1213], ["N", 0.6667, 0.6667, 0.1213], ["N", 0.8333, 1.0, 0.1213], ["N", 0.6667, 0.1667, 0.1213], ["N", 0.8333, 0.5, 0.1213], ["N", 0.0, 0.8333, 0.1213], ["N", 1.0, 0.3333, 0.1213], ["Ga", 0.1667, 0.6667, 0.162], ["Ga", 0.3333, 1.0, 0.162], ["Ga", 0.1667, 0.1667, 0.162], ["Ga", 0.3333, 0.5, 0.162], ["Ga", 0.5, 0.8333, 0.162], ["Ga", 0.5, 0.3333, 0.162], ["Ga", 0.6667, 0.6667, 0.162], ["Ga", 0.8333, 1.0, 0.162], ["Ga", 0.6667, 0.1667, 0.162], ["Ga", 0.8333, 0.5, 0.162], ["Ga", 0.0, 0.8333, 0.162], ["Ga", 1.0, 0.3333, 0.162], ["N", 0.0, 0.5, 0.1753], ["N", 0.1667, 0.8333, 0.1753], ["N", 0.0, 0.0, 0.1753], ["N", 0.1667, 0.3333, 0.1753], ["N", 0.3333, 0.6667, 0.1753], ["N", 0.3333, 0.1667, 0.1753], ["N", 0.5, 0.5, 0.1753], ["N", 0.6667, 0.8333, 0.1753], ["N", 0.5, 0.0, 0.1753], ["N", 0.6667, 0.3333, 0.1753], ["N", 0.8333, 0.6667, 0.1753], ["N", 0.8333, 0.1667, 0.1753], ["Ga", 0.0, 0.5, 0.216], ["Ga", 0.1667, 0.8333, 0.216], ["Ga", 0.0, 0.0, 0.216], ["Ga", 0.1667, 0.3333, 0.216], ["Ga", 0.3333, 0.6667, 0.216], ["Ga", 0.3333, 0.1667, 0.216], ["Ga", 0.5, 0.5, 0.216], ["Ga", 0.6667, 0.8333, 0.216], ["Ga", 0.5, 0.0, 0.216], ["Ga", 0.6667, 0.3333, 0.216], ["Ga", 0.8333, 0.6667, 0.216], ["Ga", 0.8333, 0.1667, 0.216], ["N", 0.1667, 0.6667, 0.2293], ["N", 0.3333, 1.0, 0.2293], ["N", 0.1667, 0.1667, 0.2293], ["N", 0.3333, 0.5, 0.2293], ["N", 0.5, 0.8333, 0.2293], ["N", 0.5, 0.3333, 0.2293], ["N", 0.6667, 0.6667, 0.2293], ["N", 0.8333, 1.0, 0.2293], ["N", 0.6667, 0.1667, 0.2293], ["N", 0.8333, 0.5, 0.2293], ["N", 0.0, 0.8333, 0.2293], ["N", 1.0, 0.3333, 0.2293], ["H", 0.3333, 1.0, 0.2506], ["H", 0.1667, 0.1667, 0.2506], ["H", 0.3333, 0.5, 0.2506], ["H", 0.5, 0.8333, 0.2506], ["H", 0.6667, 0.6667, 0.2506], ["H", 0.6667, 0.1667, 0.2506], ["H", 0.8333, 0.5, 0.2506], ["H", 0.0, 0.8333, 0.2506], ["H", 1.0, 0.3333, 0.2506], ["Y", 0.0303, 0.8446, 0.6988], ["O", 0.5514, 0.9345, 0.9059], ["O", 0.9686, 0.4009, 0.7269], ["La", 0.6953, 0.1625, 0.6521], ["O", 0.7051, 0.2031, 0.865], ["O", 0.0031, 0.001, 0.6189], ["O", 0.2706, 0.1696, 0.7979], ["O", 0.8626, 0.6424, 0.9595], ["O", 0.7815, 0.0741, 0.6181], ["O", 0.1609, 0.2314, 0.8948], ["Y", 0.4355, 0.8859, 0.767], ["La", 0.1628, 0.6265, 0.7241], ["O", 0.7314, 0.7732, 0.8083], ["O", 0.6492, 0.2385, 0.7406], ["Y", 0.2155, 0.9489, 0.8067], ["O", 0.4528, 0.241, 0.8945], ["La", 0.2343, 0.6389, 0.8217], ["La", 0.183, 0.1272, 0.6499], ["O", 0.3246, 0.6524, 0.6857], ["O", 0.9618, 0.9701, 0.6738], ["O", 0.1823, 0.3231, 0.6224], ["O", 0.4842, 0.9998, 0.6246], ["La", 0.9052, 0.1519, 0.8744], ["O", 0.6284, 0.6002, 0.8691], ["Y", 0.4431, 0.1207, 0.7165], ["La", 0.7806, 0.4553, 0.7173], ["O", 0.645, 0.8343, 0.9591], ["O", 0.0026, 0.8445, 0.8839], ["O", 0.0911, 0.6539, 0.9171], ["La", 0.4886, 0.9841, 0.862], ["O", 0.4329, 0.9185, 0.7204], ["O", 0.3169, 0.2153, 0.962], ["La", 0.8501, 0.238, 0.7653], ["O", 0.0397, 0.4645, 0.8516], ["O", 0.9889, 0.6909, 0.7328], ["Y", 0.2212, 0.0777, 0.8789], ["O", 0.3576, 0.0342, 0.766], ["O", 0.6936, 0.9575, 0.7658], ["La", 0.1478, 0.2653, 0.8128], ["O", 0.8549, 0.0283, 0.9148], ["La", 0.0304, 0.836, 0.9347], ["O", 0.7763, 0.571, 0.6747], ["Y", 0.0384, 0.6607, 0.8732], ["O", 0.4541, 0.4631, 0.7867], ["Y", 0.7004, 0.9681, 0.8126], ["Y", 0.6326, 0.3985, 0.8732], ["La", 0.0728, 0.2101, 0.9392], ["O", 0.0792, 0.2313, 0.7641], ["O", 0.7376, 0.9192, 0.8578], ["Y", 0.4442, 0.1659, 0.9365], ["O", 0.0838, 0.6841, 0.677], ["O", 0.6595, 0.9462, 0.6739], ["La", 0.9442, 0.644, 0.7828], ["O", 0.1648, 0.4959, 0.9767], ["O", 0.4046, 0.6338, 0.9118], ["La", 0.5727, 0.4167, 0.6509], ["O", 0.9161, 0.2749, 0.6709], ["O", 0.9862, 0.9728, 0.729], ["O", 0.577, 0.2666, 0.6818], ["O", 0.2444, 0.9968, 0.687], ["O", 0.2724, 0.9753, 0.9144], ["La", 0.7939, 0.8166, 0.7573], ["La", 0.4328, 0.4931, 0.7429], ["La", 0.5343, 0.2816, 0.7821], ["O", 0.181, 0.2877, 0.683], ["Y", 0.5563, 0.5687, 0.8245], ["O", 0.3249, 0.4915, 0.8374], ["O", 0.3728, 0.6727, 0.7471], ["O", 0.3756, 0.2587, 0.7363], ["O", 0.0068, 0.9991, 0.9624], ["O", 0.656, 0.312, 0.9576], ["La", 0.7935, 0.8911, 0.6424], ["O", 0.699, 0.3596, 0.6232], ["La", 0.8947, 0.4493, 0.9339], ["O", 0.271, 0.7303, 0.8665], ["La", 0.636, 0.7662, 0.9003], ["O", 0.1875, 0.8143, 0.9649], ["O", 0.0251, 0.7405, 0.83], ["La", 0.1505, 0.4548, 0.654], ["O", 0.8714, 0.2086, 0.9639], ["Y", 0.9049, 0.852, 0.8431], ["O", 0.3846, 0.2272, 0.622], ["O", 0.024, 0.9046, 0.7839], ["La", 0.3267, 0.7918, 0.9291], ["La", 0.9778, 0.1724, 0.7041], ["O", 0.0028, 0.4884, 0.6218], ["O", 0.718, 0.5184, 0.7595], ["La", 0.2266, 0.479, 0.8845], ["Y", 0.9368, 0.6195, 0.6418], ["O", 0.1336, 0.8103, 0.6231], ["O", 0.6677, 0.1744, 0.7997], ["O", 0.9546, 0.446, 0.7919], ["O", 0.4928, 0.0079, 0.96], ["Y", 0.5225, 0.7968, 0.7057], ["O", 0.8323, 0.4986, 0.892], ["O", 0.6558, 0.4221, 0.8272], ["O", 0.7872, 0.6739, 0.6201], ["O", 0.0054, 0.3443, 0.9115], ["Y", 0.6955, 0.0316, 0.9418], ["Y", 0.8239, 0.3351, 0.8292], ["O", 0.3234, 0.0272, 0.8462], ["O", 0.0631, 0.0672, 0.8449], ["O", 0.6274, 0.6908, 0.723], ["O", 0.208, 0.7563, 0.7832], ["Y", 0.1706, 0.0982, 0.7561], ["La", 0.3118, 0.8332, 0.654], ["O", 0.8975, 0.1758, 0.8198], ["O", 0.3259, 0.6641, 0.6242], ["O", 0.4697, 0.8611, 0.8155]]}, "definitions": "The barrier for holes is the channel's valence edge less the insulator's, and that for electrons is the insulator's conduction edge less the channel's. By our own rule, the glass's valence edge passes over one filled level for every 20 anions, which in oxides usually puts it 0.2 to 0.7 eV under the highest, and with nitrogen can put it further. Its conduction edge passes over up to as many empty levels that are spread over fewer than ten atoms.", "run_times": ["r²SCAN and HSE06 on the channel's crystal (4 atoms): 11 s on 16 vCPUs (Intel Xeon).", "melt, quench and vibrations of the glass with PET-MAD, 6 runs (95 atoms): 1,026 to 1,241 s each on 4 vCPUs (AMD EPYC, Intel Xeon).", "r²SCAN relaxation of the glass in the DFT code, 6 runs (95 atoms): 117 to 526 s each on 16 vCPUs (AMD EPYC).", "levels of the glass in the DFT code, once with HSE06 and twice with dielectric-dependent PBE0, 6 runs (95 atoms): 269 to 451 s each on 16 vCPUs (AMD EPYC).", "melt and quench of the insulator on the channel with PET-MAD, 10 runs (277 atoms): 645 to 2,089 s each on 16 vCPUs (AMD EPYC, Intel Xeon).", "r²SCAN relaxation of the stack in the DFT code, 10 runs (367 atoms): 422 to 1,436 s each on 16 vCPUs (AMD EPYC, Intel Xeon)."]}